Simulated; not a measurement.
{"film": "amorphous In–Zn oxide (In:Zn = 1:3)", "defect": "none", "method": "Plane-wave PAW DFT in VASP 6.6.1, with the potentials In_d, Ga_d_GW, Zn, O and H, at 450 eV, in a periodic amorphous cell of about 72 metal atoms, made self-consistent at the one k-point (¼, ¼, ¼). Each run begins with a rough one in PBEsol, which in a charged cell gives a BRMIX warning, as it starts from neutral atoms. Every run is a single point at a structure that r²SCAN relaxed in our DFT code, in a cell that a learned potential had quenched. The O K edge is the absorption of X-rays by one O's 1s electron, in the dipole approximation, as the mean of three polarisations. The cell is made self-consistent, without spin, with a whole 1s electron or half of one taken from that O and from the cell, in the meta-GGA r²SCAN or LAK. With that density held, the empty levels are found at four special k-points. A line's energy is its level, plus the cost in total energy of the whole hole in the same functional, plus one constant for each method, which puts crystalline ZnO's highest peak at 537.6 eV, the median of seven published spectra, which span 1.1 eV. Lines are Gaussians, 1 eV wide at half height, and there are no vibrations or excitations of a second electron. Everything is for 528 to 548 eV. The edge is where the cross-section first reaches 0.25 Mb, the mean energy is weighted by it, and a peak is a maximum that stands out by 3% of the highest. An initial-state shift is the depth of r²SCAN's 1s level with no hole, less the mean in the perfect cell. The O were drawn at random. In, Ga and Zn count as bonded to O within 2.65, 2.35 and 2.5 Å, and to H within 2.45, 2.2 and 2.25, and H to O within 1.3.", "film's_making": "The film is modelled by 7 cubic, periodic and stoichiometric cells of 153 atoms, with no surface and no hydrogen of their own. A learned potential cooled each from a melt, at 30 K/ps from 1,900 to 700 K, at no pressure. Most compositions were cooled more slowly, but those like this one then tend to crystallise. 3 more of this film's cells were dropped for beginning to crystallise. r²SCAN relaxed the cells to zero pressure, though a cube keeps a shear stress of about 1 GPa, and aged them: it put a vacancy (neutral, and +2) or a proton at each O, or a hydride beside each metal atom, relaxed, undid that and relaxed again, and kept any form that was over 0.04 eV lower with no O–O or metal–metal bond. A wider search can still find lower ones. A sputtered or ALD film isn't made so, and its structure may differ.", "known_errors": "At three sites in r²SCAN with a whole hole, a 3×3×3 mesh in place of the four k-points changed the cross-section by 1% on average, and moved the edge and peaks by at most 0.1 eV, though a faint peak can come or go. No larger cell was tried, and no second code has repeated a spectrum.", "lab_check": "Six measured peaks of crystalline β-Ga₂O₃, In₂O₃ and Mg(OH)₂ were compared with our nearest ones. On the scale that we had fixed beforehand, from the highest peaks of ZnO and MgO, r²SCAN's with a whole hole were 1.0 eV off on average, or 30% of the peaks' spacing, which misses our bar of 15%. That matched different peaks of MgO, so after seeing the spectra we set the scale here on ZnO alone. On it the miss is 0.5 eV (15%) with a whole hole in either functional, which is no fresh test. Half a hole does as well on the oxides, but gives no separate first peak in the hydroxide. The heights weren't checked, and we found no measured spectrum of a film like these or of a defect.", "series": "O K edges: perfect cells of amorphous In–Zn oxide (In:Zn = 1:3)", "cell": {"name": "cell 2", "atoms": "In18 Zn54 O81", "side_Å": 12.27, "film's_density_g/cm³": 6.03}, "atoms": [{"O": "atom 105", "neighbours_(and_how_many_O_each_metal_has)": "Zn at 1.94 Å (4 O), Zn at 2.02 Å (5 O), Zn at 2.03 Å (4 O), Zn at 2.07 Å (4 O)", "initial-state_shift_in_r²SCAN_eV": 0.4, "cross-section_in_Mb_at_every_0.5_eV_from_528_eV": {"r²SCAN, whole hole": "0.00 0.00 0.00 0.00 0.00 0.01 0.03 0.10 0.21 0.40 0.68 1.10 1.35 1.26 1.13 0.98 0.77 0.66 0.66 0.65 0.65 0.55 0.41 0.35 0.36 0.38 0.40 0.41 0.43 0.43 0.41 0.38 0.39 0.40 0.41 0.44 0.46 0.48 0.49 0.46 0.43"}, "peaks_in_eV_(and_Mb)": {"r²SCAN, whole hole": "534.0 (1.35), 542.3 (0.43), 546.9 (0.49)", "r²SCAN, half a hole": "534.6 (1.45), 537.5 (0.93), 546.5 (0.56)", "LAK, whole hole": "533.9 (1.32), 542.3 (0.42), 546.9 (0.47)"}, "edge_eV": {"r²SCAN, whole hole": 532.11, "r²SCAN, half a hole": 531.94, "LAK, whole hole": 532.05}, "mean_energy_eV": {"r²SCAN, whole hole": 538.59, "r²SCAN, half a hole": 538.7, "LAK, whole hole": 538.53}}, {"O": "atom 87", "neighbours_(and_how_many_O_each_metal_has)": "Zn at 1.89 Å (4 O), Zn at 1.94 Å (4 O), Zn at 1.98 Å (4 O), Zn at 2.08 Å (4 O)", "initial-state_shift_in_r²SCAN_eV": 0.41, "cross-section_in_Mb_at_every_0.5_eV_from_528_eV": {"r²SCAN, whole hole": "0.00 0.00 0.00 0.00 0.00 0.00 0.02 0.06 0.16 0.34 0.55 0.71 0.89 1.12 1.14 0.93 0.88 0.90 0.92 0.99 0.95 0.74 0.52 0.40 0.37 0.36 0.35 0.34 0.37 0.42 0.45 0.46 0.45 0.46 0.49 0.47 0.42 0.39 0.38 0.33 0.30"}, "peaks_in_eV_(and_Mb)": {"r²SCAN, whole hole": "534.7 (1.18), 537.6 (1.00), 545.1 (0.49)", "r²SCAN, half a hole": "534.9 (1.12), 537.7 (1.25), 544.8 (0.58)", "LAK, whole hole": "534.6 (1.13), 537.7 (0.96), 545.1 (0.47)"}, "edge_eV": {"r²SCAN, whole hole": 532.27, "r²SCAN, half a hole": 532.13, "LAK, whole hole": 532.19}, "mean_energy_eV": {"r²SCAN, whole hole": 538.74, "r²SCAN, half a hole": 538.96, "LAK, whole hole": 538.69}}, {"O": "atom 146", "neighbours_(and_how_many_O_each_metal_has)": "Zn at 2.08 Å (5 O), Zn at 2.09 Å (5 O), In at 2.10 Å (5 O), In at 2.12 Å (5 O)", "initial-state_shift_in_r²SCAN_eV": -0.34, "cross-section_in_Mb_at_every_0.5_eV_from_528_eV": {"r²SCAN, whole hole": "0.00 0.00 0.00 0.01 0.03 0.09 0.20 0.40 0.63 0.71 0.67 0.68 0.67 0.57 0.52 0.51 0.50 0.52 0.59 0.68 0.73 0.81 0.91 0.93 0.88 0.78 0.67 0.59 0.54 0.50 0.45 0.41 0.38 0.39 0.37 0.34 0.32 0.31 0.28 0.24 0.23"}, "peaks_in_eV_(and_Mb)": {"r²SCAN, whole hole": "532.4 (0.71), 539.3 (0.93)", "r²SCAN, half a hole": "533.2 (0.75), 539.6 (1.14)", "LAK, whole hole": "532.4 (0.67), 533.7 (0.67), 539.2 (0.91)"}, "edge_eV": {"r²SCAN, whole hole": 531.15, "r²SCAN, half a hole": 530.85, "LAK, whole hole": 531.1}, "mean_energy_eV": {"r²SCAN, whole hole": 538.6, "r²SCAN, half a hole": 538.74, "LAK, whole hole": 538.58}}, {"O": "atom 121", "neighbours_(and_how_many_O_each_metal_has)": "Zn at 1.98 Å (4 O), Zn at 2.04 Å (4 O), Zn at 2.15 Å (5 O), In at 2.29 Å (5 O), Zn at 2.29 Å (5 O)", "initial-state_shift_in_r²SCAN_eV": -0.14, "cross-section_in_Mb_at_every_0.5_eV_from_528_eV": {"r²SCAN, whole hole": "0.00 0.00 0.00 0.00 0.01 0.02 0.08 0.19 0.35 0.50 0.64 0.74 0.84 1.00 1.11 1.03 0.93 0.88 0.88 0.90 0.78 0.64 0.56 0.52 0.49 0.45 0.40 0.38 0.37 0.35 0.35 0.34 0.32 0.31 0.33 0.34 0.35 0.36 0.38 0.37 0.34"}, "peaks_in_eV_(and_Mb)": {"r²SCAN, whole hole": "535.0 (1.11), 537.4 (0.91), 547.1 (0.38)", "r²SCAN, half a hole": "537.2 (1.14), 546.6 (0.44)", "LAK, whole hole": "535.0 (1.10), 537.3 (0.87), 547.1 (0.38)"}, "edge_eV": {"r²SCAN, whole hole": 531.69, "r²SCAN, half a hole": 531.43, "LAK, whole hole": 531.65}, "mean_energy_eV": {"r²SCAN, whole hole": 538.31, "r²SCAN, half a hole": 538.47, "LAK, whole hole": 538.28}}, {"O": "atom 77", "neighbours_(and_how_many_O_each_metal_has)": "Zn at 1.98 Å (4 O), In at 2.12 Å (5 O), In at 2.13 Å (5 O), In at 2.31 Å (6 O)", "initial-state_shift_in_r²SCAN_eV": -0.36, "cross-section_in_Mb_at_every_0.5_eV_from_528_eV": {"r²SCAN, whole hole": "0.00 0.00 0.00 0.00 0.01 0.03 0.09 0.21 0.43 0.68 0.85 0.84 0.77 0.76 0.69 0.57 0.53 0.55 0.61 0.65 0.70 0.78 0.83 0.83 0.76 0.63 0.51 0.48 0.50 0.47 0.40 0.36 0.34 0.34 0.34 0.35 0.38 0.37 0.35 0.35 0.37"}, "peaks_in_eV_(and_Mb)": {"r²SCAN, whole hole": "533.2 (0.86), 539.2 (0.84), 542.1 (0.50), 546.1 (0.38)", "r²SCAN, half a hole": "534.2 (0.90), 539.5 (1.06), 545.6 (0.45)", "LAK, whole hole": "533.2 (0.82), 539.4 (0.79), 542.1 (0.49), 546.1 (0.38)"}, "edge_eV": {"r²SCAN, whole hole": 531.61, "r²SCAN, half a hole": 531.37, "LAK, whole hole": 531.58}, "mean_energy_eV": {"r²SCAN, whole hole": 538.65, "r²SCAN, half a hole": 538.78, "LAK, whole hole": 538.65}}, {"O": "atom 90", "neighbours_(and_how_many_O_each_metal_has)": "Zn at 1.92 Å (4 O), In at 2.23 Å (6 O), In at 2.24 Å (5 O), In at 2.38 Å (6 O)", "initial-state_shift_in_r²SCAN_eV": 0.05, "cross-section_in_Mb_at_every_0.5_eV_from_528_eV": {"r²SCAN, whole hole": "0.00 0.00 0.00 0.00 0.01 0.02 0.08 0.22 0.48 0.80 1.06 1.06 0.92 0.79 0.69 0.62 0.62 0.67 0.72 0.78 0.81 0.78 0.65 0.54 0.54 0.50 0.40 0.37 0.35 0.31 0.27 0.26 0.27 0.29 0.31 0.32 0.32 0.33 0.34 0.35 0.36"}, "peaks_in_eV_(and_Mb)": {"r²SCAN, whole hole": "533.2 (1.09), 538.0 (0.81)", "r²SCAN, half a hole": "533.3 (1.14), 538.1 (1.03)", "LAK, whole hole": "533.2 (1.08), 538.0 (0.78)"}, "edge_eV": {"r²SCAN, whole hole": 531.58, "r²SCAN, half a hole": 531.34, "LAK, whole hole": 531.56}, "mean_energy_eV": {"r²SCAN, whole hole": 538.06, "r²SCAN, half a hole": 538.15, "LAK, whole hole": 538.03}}, {"O": "atom 94", "neighbours_(and_how_many_O_each_metal_has)": "Zn at 1.96 Å (4 O), Zn at 2.05 Å (4 O), In at 2.07 Å (5 O), Zn at 2.36 Å (5 O), Zn at 2.44 Å (5 O)", "initial-state_shift_in_r²SCAN_eV": 0.12, "cross-section_in_Mb_at_every_0.5_eV_from_528_eV": {"r²SCAN, whole hole": "0.00 0.00 0.00 0.00 0.01 0.03 0.10 0.21 0.38 0.59 0.81 0.92 0.91 0.88 0.84 0.78 0.79 0.79 0.74 0.73 0.74 0.74 0.73 0.61 0.50 0.44 0.42 0.43 0.44 0.38 0.30 0.28 0.32 0.38 0.40 0.37 0.38 0.39 0.35 0.32 0.29"}, "peaks_in_eV_(and_Mb)": {"r²SCAN, whole hole": "533.6 (0.92), 544.9 (0.40)", "r²SCAN, half a hole": "533.5 (1.00), 538.5 (1.03), 544.4 (0.47), 546.0 (0.46)", "LAK, whole hole": "533.5 (0.88), 544.9 (0.39), 546.4 (0.39)"}, "edge_eV": {"r²SCAN, whole hole": 531.63, "r²SCAN, half a hole": 531.45, "LAK, whole hole": 531.57}, "mean_energy_eV": {"r²SCAN, whole hole": 538.35, "r²SCAN, half a hole": 538.47, "LAK, whole hole": 538.32}}, {"O": "atom 97", "neighbours_(and_how_many_O_each_metal_has)": "Zn at 1.95 Å (5 O), Zn at 1.96 Å (4 O), Zn at 1.97 Å (5 O), Zn at 1.97 Å (4 O)", "initial-state_shift_in_r²SCAN_eV": -0.01, "cross-section_in_Mb_at_every_0.5_eV_from_528_eV": {"r²SCAN, whole hole": "0.00 0.00 0.00 0.00 0.00 0.01 0.03 0.09 0.18 0.32 0.49 0.70 0.88 0.97 0.98 0.91 0.82 0.86 0.96 0.99 0.88 0.74 0.65 0.65 0.61 0.52 0.41 0.36 0.36 0.38 0.42 0.45 0.44 0.41 0.39 0.38 0.38 0.38 0.35 0.32 0.32"}, "peaks_in_eV_(and_Mb)": {"r²SCAN, whole hole": "534.8 (0.98), 537.3 (1.00), 543.7 (0.45)", "r²SCAN, half a hole": "537.2 (1.15), 543.4 (0.56)", "LAK, whole hole": "534.8 (0.94), 537.3 (0.95), 543.6 (0.44)"}, "edge_eV": {"r²SCAN, whole hole": 532.26, "r²SCAN, half a hole": 532.17, "LAK, whole hole": 532.15}, "mean_energy_eV": {"r²SCAN, whole hole": 538.75, "r²SCAN, half a hole": 539.02, "LAK, whole hole": 538.69}}], "mean_spectrum_of_those_atoms": {"cross-section_in_Mb_at_every_0.5_eV_from_528_eV": {"r²SCAN, whole hole": "0.00 0.00 0.00 0.00 0.01 0.03 0.08 0.19 0.35 0.54 0.72 0.84 0.90 0.92 0.89 0.79 0.73 0.73 0.76 0.80 0.78 0.72 0.66 0.60 0.56 0.51 0.45 0.42 0.42 0.41 0.38 0.37 0.36 0.37 0.38 0.38 0.38 0.38 0.37 0.34 0.33", "r²SCAN, half a hole": "0.00 0.00 0.00 0.01 0.03 0.07 0.14 0.25 0.40 0.55 0.71 0.83 0.90 0.95 0.93 0.87 0.85 0.87 0.92 0.96 0.95 0.89 0.82 0.80 0.74 0.64 0.57 0.55 0.52 0.48 0.46 0.45 0.45 0.45 0.45 0.45 0.44 0.43 0.40 0.38 0.38", "LAK, whole hole": "0.00 0.00 0.00 0.00 0.01 0.03 0.09 0.20 0.37 0.55 0.73 0.84 0.89 0.89 0.85 0.75 0.70 0.70 0.73 0.76 0.74 0.69 0.63 0.58 0.54 0.49 0.44 0.41 0.41 0.39 0.37 0.36 0.35 0.36 0.37 0.37 0.37 0.37 0.36 0.34 0.33"}, "peaks_in_eV_(and_Mb)": {"r²SCAN, whole hole": "534.5 (0.92), 537.6 (0.80)", "r²SCAN, half a hole": "534.6 (0.95), 537.6 (0.96)", "LAK, whole hole": "534.3 (0.89), 537.6 (0.76)"}, "edge_eV": {"r²SCAN, whole hole": 531.71, "r²SCAN, half a hole": 531.48, "LAK, whole hole": 531.67}, "mean_energy_eV": {"r²SCAN, whole hole": 538.51, "r²SCAN, half a hole": 538.66, "LAK, whole hole": 538.48}}, "run_times": ["r²SCAN ground state, with core levels and field gradients, in VASP (153 atoms): 330 s on 16 vCPUs (Intel Xeon).", "r²SCAN single point with a core hole, and its absorption at that density, in VASP, 8 runs (153 atoms): 923 to 1,904 s each on 16 vCPUs (AMD EPYC, Intel Xeon).", "r²SCAN single point with half a core hole, and its absorption at that density, in VASP, 8 runs (153 atoms): 881 to 2,111 s each on 16 vCPUs (AMD EPYC, Intel Xeon).", "LAK single point with a core hole, and its absorption at that density, in VASP, 8 runs (153 atoms): 1,100 to 1,829 s each on 16 vCPUs (AMD EPYC, Intel Xeon).", "LAK ground state, with core levels and field gradients, in VASP (153 atoms): 454 s on 16 vCPUs (Intel Xeon)."]}